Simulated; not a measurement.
{"formula": "LaAgHg", "space_group": "P-6m2", "property": "electric field gradients and quadrupole couplings", "method": {"name": "r²SCAN", "program": "dft", "known_error": "These runs use's own PAW data, which differ from the ground state's."}, "notes": ["The gradients are for atoms at rest. Vzz is the tensor's principal value of largest size. A coupling is the size of eQVzz/h, for the isotope's tabulated quadrupole moment Q (Stone, IAEA, INDC(NDS)-0833, 2021).", "Spin–orbit coupling is left out, which can move the gradients at and beside Hg. In our tests it moved some heavy elements' by next to nothing, and Bi's in Bi₂Se₃ by over half.", "We haven't compared a gradient at Hg with measurement, so the known error doesn't cover it."], "caution": "Some of these results are doubtful; see the notes after them.", "structure": {"cell": {"a": 4.926, "c": 3.621}, "sites": [["La", "1a", 0, 0, 0], ["Ag", "1d", "1/3", "2/3", 0.5], ["Hg", "1f", "2/3", "1/3", 0.5]], "relaxed_in": "r²SCAN", "starting_structure": "a calculated one from the Alexandria database"}, "values": {"sites": {"La": {"Vzz_1e21_V_per_m2": 9.59, "asymmetry": 0.0, "isotope": "139La", "quadrupole_coupling_size_MHz": 47.8, "highest_NQR_line_MHz": 10.2}, "Ag": {"Vzz_1e21_V_per_m2": 14.7, "asymmetry": 0.0}, "Hg": {"Vzz_1e21_V_per_m2": 39.1, "asymmetry": 0.0, "Vzz_axis": "along c", "isotope": "201Hg", "quadrupole_coupling_size_MHz": 366, "highest_NQR_line_MHz": 183}}}, "ground_state": {"method": "r²SCAN", "program": "dft", "energy_above_hull_meV_per_atom": 0, "magnetic_order": "none"}, "notes_on_the_results": {"notes": ["At La and Ag, a coarser mesh of k-points may change the gradient by up to a quarter, or by 0.04 × 10²¹ V/m² where it is small."]}, "run_times": {"this_property": ["r²SCAN single point with electric field gradients (3 atoms, 16,399 k-points): 3.0 min on 4 vCPUs (Intel Xeon).", "r²SCAN single point with electric field gradients on a coarser k-mesh as a check (3 atoms, 6,647 k-points): 94 s on 4 vCPUs (Intel Xeon).", "Together these used 18 vCPU-minutes."]}}